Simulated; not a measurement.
{"what": "The passage of one Mn atom through monolayer InSe with no defect.", "series": ["Metals through monolayer InSe with no defect (the metal changes)", "Mn through openings in monolayer InSe (the opening changes)", "Mn through sheets with no defect (the sheet changes)"], "method": "Plane-wave PAW DFT in our DFT code, with a smooth cutoff about 480 eV, Gaussian smearing of 0.01 eV, a dipole correction and a search for lower electronic states at each minimum and top. Structures, and every value that names no other method, are from r²SCAN+rVV10 on Γ alone, at its own lattice constant. The values of HSE06+rVV10, rev-vdW-DF2, RPBE are single points at those structures, and not their own minima or saddles. HSE06's rVV10 has our DFT code's own fitted damping. RPBE has no dispersion. VASP 6.6.1 repeated r²SCAN+rVV10's single points with its own PAW datasets, at 600 eV. Each value under energies includes the change that r²SCAN+rVV10 gave on a Γ-centred 3×3 k-mesh. The periodic cell is neutral, with one guest, and the sheet free-standing, with no substrate, metal film or field. Energies are static, with no zero-point or thermal terms, and with collinear spin and no spin–orbit coupling.", "search": "The learned potential PET-MAD-S 1.6 proposed the structures: it dropped the atom on up to ten spots of each face (or of one, where they're alike) and put it at 16 random places in the sheet, all within 2.9 Å of the cell's middle, and relaxed 3 ways through, of which 2 had their minima relaxed in DFT. The minima and tops given here were then relaxed in r²SCAN+rVV10, with every atom free and the cell fixed, the tops by a climbing elastic band. The atom was also dropped on any of the usual sites that those lacked in r²SCAN+rVV10 itself. The path is the lowest over all those hops, which may be joined through copies by symmetry. Hops that looked far lower than the highest weren't climbed. No path was tried on which the atom stays behind in place of one of the sheet's, so a lower route may exist. The landings and the path were chosen on the coarser k-mesh. In choosing the deepest minimum, three more within 0.15 eV of the lowest were also compared on the finer one.", "lab_check": "The barriers are unchecked, as we found no measured one for a metal's passage through a known opening. Against related measurements, mostly on supported sheets or bulk crystals, r²SCAN+rVV10 missed two of our marks. Taking a top under the free atom's energy plus 0.3 eV as passable, it gave 4 of 5 reported outcomes (3 of them inferred with DFT's help), but not the only one that was blocked, Au at bilayer silica. For K on graphene it gave a binding 46% (0.46 eV) stronger, and a height just over 7% lower, than those on graphite, against marks of 25% and 7%. It met our marks on 6 bond lengths in graphene's holes (1.2% off on average; 4 are EXAFS fits of N-doped carbon powders) and on adatoms' sites and magnetism (5 of 6 right, but not Co's site).", "known_errors": "The search can miss a lower path or minimum. A second one, with other random starts and twice the effort, moved 5 of 58 random cases' barriers by over 0.1 eV: one down by 0.4 eV (53%), and four up by 8 to 14%. Another learned potential led DFT to a barrier over 0.1 eV lower in 2 of 27 (by 4 to 5%), and to such a deeper minimum in 1 of 28 (by 7% of its binding). Cells about twice as large moved 10 barriers by 0.05 eV on average (1.5% of their mean, but 45% of the smallest), and their binding energies by up to 7%, though the cases that depend most on the k-mesh weren't among them. In 4 cases VASP, on the same structures, differed by up to 0.02 eV in the barrier (at most 8%) and up to 0.13 eV in the binding energy (29% of that one).", "definitions": "A minimum counts if the guest has pulled none of the sheet's atoms from its place, or else only where no other was found. A landing is the lowest such one that an atom dropped from that side relaxed into, which can lie within the sheet, or at which the proposed paths stopped at over 3.2 Å from the middle on that side, if the way from there has the same top. A barrier is the path's top over that landing, so it leaves out the energy to get away again afterwards. The binding energy is the free atom's and the empty sheet's, less that of the deepest minimum that counts, which needn't lie on the path. A height is over the sheet's middle plane, as that lies about the atom. The solid metal is Mn started in its antiferromagnetic γ form, which in r²SCAN+rVV10 slides to bcc. An atom is out of its place if it has lost over half of its bonds or, except at a landing, if the guest has taken its site. Such exchanges weren't searched for, and can lie much deeper.", "doubts": ["Some of these results are doubtful; see the notes after them."], "empty_sheet": {"cell": "In32Se32", "unstrained_lattice_constant_A": 4.007, "faces_are_alike": true, "widest_straight_channel_radius_to_the_nuclei_A": 2.31, "cell_moment_muB": {"r²SCAN+rVV10": 0.0, "HSE06+rVV10": 0.0, "rev-vdW-DF2": 0.0, "RPBE": 0.0, "r²SCAN+rVV10 in VASP": 0.0}, "highest_filled_and_lowest_empty_level_from_the_upper_vacuum_eV": {"r²SCAN+rVV10": [-6.32, -4.19], "HSE06+rVV10": [-6.59, -4.11]}}, "free_atom_moment_muB": {"r²SCAN+rVV10": 5.0, "HSE06+rVV10": 5.0, "rev-vdW-DF2": 5.0, "RPBE": 5.0, "r²SCAN+rVV10 in VASP": 5.0}, "outcome": "A trap lies on the path, out of which the atom has to climb about 0.7 eV in r²SCAN+rVV10, more than the barrier from above. A negative barrier means that those single points put the top's structure under the landing's, so that they show no barrier at that structure.", "energies": {"barrier_from_above_eV": {"r²SCAN+rVV10": 0.18, "HSE06+rVV10": 0.4, "rev-vdW-DF2": -0.03, "RPBE": 0.06, "r²SCAN+rVV10 in VASP": 0.21}, "binding_energy_eV": {"r²SCAN+rVV10": 1.32, "HSE06+rVV10": 0.67, "rev-vdW-DF2": 1.56, "RPBE": 0.94, "r²SCAN+rVV10 in VASP": 1.31}, "top_over_the_free_atom_eV": {"r²SCAN+rVV10": -0.54, "HSE06+rVV10": -0.06, "rev-vdW-DF2": -0.86, "RPBE": -0.29, "r²SCAN+rVV10 in VASP": -0.54}, "top_over_the_deepest_minimum_eV": {"r²SCAN+rVV10": 0.78, "HSE06+rVV10": 0.61, "rev-vdW-DF2": 0.71, "RPBE": 0.65, "r²SCAN+rVV10 in VASP": 0.77}, "deepest_minimum_over_the_solid_metal_eV": {"r²SCAN+rVV10": 2.14}, "top_over_the_solid_metal_eV": {"r²SCAN+rVV10": 2.91}}, "agreement": {"barrier_from_above": "The 4 functionals span 0.43 eV (239% of r²SCAN+rVV10's value), and differ in sign.", "binding_energy": "The 4 functionals span 0.89 eV (67% of r²SCAN+rVV10's value), and agree on the sign.", "top_over_the_free_atom": "The 4 functionals span 0.80 eV (148% of r²SCAN+rVV10's value), and agree on the sign."}, "landing_from_above": {"height_A": 4.14, "nearest_neighbours_A": {"Se": [2.68, 2.68, 2.68]}, "guest_hirshfeld_moment_muB": 5.24, "guest_bader_charge_e": 0.77, "largest_move_of_a_sheet_atom_A": 0.07, "cell_moment_muB": {"r²SCAN+rVV10": 5.0, "HSE06+rVV10": 5.0, "rev-vdW-DF2": 5.0, "RPBE": 5.0, "r²SCAN+rVV10 in VASP": 5.0}, "about_the_moments": "On the finer k-mesh r²SCAN+rVV10 gives the cell 5.22 μB, so these moments, and the splitting of any levels, come partly from the coarser one.", "highest_filled_and_lowest_empty_level_from_the_upper_vacuum_eV": {"r²SCAN+rVV10": [-4.13, -3.9], "HSE06+rVV10": [-4.17, -3.81]}}, "deepest_minimum": {"height_A": 0.12, "nearest_neighbours_A": {"Se": [2.33, 2.49], "In": [2.73, 2.73, 2.86, 3.0]}, "guest_hirshfeld_moment_muB": 3.29, "guest_bader_charge_e": 0.45, "largest_move_of_a_sheet_atom_A": 0.56, "cell_moment_muB": {"r²SCAN+rVV10": 3.0, "HSE06+rVV10": 3.0, "rev-vdW-DF2": 3.0, "RPBE": 3.0, "r²SCAN+rVV10 in VASP": 3.0}, "highest_filled_and_lowest_empty_level_from_the_upper_vacuum_eV": {"r²SCAN+rVV10": [-4.73, -4.19], "HSE06+rVV10": [-4.85, -4.12]}}, "top_of_the_path": {"height_A": 1.42, "nearest_neighbours_A": {"Se": [2.44, 2.63], "In": [2.57, 2.65, 2.86, 2.9]}, "guest_hirshfeld_moment_muB": 4.07, "guest_bader_charge_e": 0.68, "largest_move_of_a_sheet_atom_A": 0.79, "cell_moment_muB": {"r²SCAN+rVV10": 3.0, "HSE06+rVV10": 5.0, "rev-vdW-DF2": 3.0, "RPBE": 3.0, "r²SCAN+rVV10 in VASP": 5.0}, "about_the_moments": "On the finer k-mesh r²SCAN+rVV10 gives the cell 5.0 μB, so these moments, and the splitting of any levels, come partly from the coarser one.", "highest_filled_and_lowest_empty_level_from_the_upper_vacuum_eV": {"r²SCAN+rVV10": [-4.87, -4.64], "HSE06+rVV10": [-5.03, -4.43]}, "energy_of_bending_the_sheet_alone_eV": 2.15}, "path": {"about": "From above to below, in r²SCAN+rVV10, without the finer mesh. Energies count from the landing from above, and the images' include the smearing's entropy.", "steps": [{"minimum_eV": 0.0, "height_A": 4.14, "nearest_neighbours_A": {"Se": [2.68, 2.68, 2.68]}}, {"hop": "climbed", "top_eV": 0.25, "images_height_A": [4.14, 3.72, 3.2, 3.16, 3.15], "images_eV": [0.0, 0.25, -0.04, -0.15, -0.22], "images_cell_moment_muB": [5.0, 5.0, 5.0, 5.0, 5.0]}, {"minimum_eV": -0.22, "height_A": 3.15, "nearest_neighbours_A": {"Se": [2.44, 2.47, 2.71], "In": [2.7]}}, {"hop": "climbed", "top_eV": 0.48, "images_height_A": [3.15, 3.17, 2.79, 2.83, 2.34, 1.42, 0.56, 0.45, 0.53], "images_eV": [-0.22, -0.22, -0.18, -0.03, 0.1, 0.48, 0.26, 0.14, -0.21], "images_cell_moment_muB": [5.0, 5.0, 3.0, 3.0, 3.0, 5.0, 5.0, 5.0, 3.0]}, {"minimum_eV": -0.21, "height_A": 0.53, "nearest_neighbours_A": {"Se": [2.52], "In": [2.6, 2.6, 2.7, 2.71, 2.9]}}, {"hop": "climbed", "top_eV": 0.47, "images_height_A": [0.53, 0.2, -0.09, -0.45, 0.02, -0.39, 0.01, -0.16, -0.53], "images_eV": [-0.21, 0.47, 0.44, 0.19, 0.3, -0.15, 0.28, 0.47, -0.21], "images_cell_moment_muB": [3.0, 3.0, 3.0, 3.0, 3.0, 3.0, 3.0, 3.0, 3.0], "its_dips_relaxed": [{"minimum_eV": -0.21, "height_A": -0.53, "nearest_neighbours_A": {"Se": [2.52], "In": [2.6, 2.6, 2.71, 2.71, 2.9]}}, {"minimum_eV": -0.21, "height_A": -0.53, "nearest_neighbours_A": {"Se": [2.52], "In": [2.6, 2.6, 2.71, 2.71, 2.9]}}]}, {"minimum_eV": -0.21, "height_A": -0.53, "nearest_neighbours_A": {"Se": [2.52], "In": [2.6, 2.6, 2.7, 2.71, 2.9]}}, {"hop": "a copy of another by symmetry", "top_eV": 0.48, "images_height_A": [-0.53, -0.45, -0.56, -1.42, -2.34, -2.83, -2.79, -3.17, -3.15], "images_eV": [-0.21, 0.14, 0.26, 0.48, 0.1, -0.03, -0.18, -0.22, -0.22], "images_cell_moment_muB": [3.0, 5.0, 5.0, 5.0, 3.0, 3.0, 3.0, 5.0, 5.0]}, {"minimum_eV": -0.22, "height_A": -3.15, "nearest_neighbours_A": {"Se": [2.44, 2.47, 2.71], "In": [2.7]}}, {"hop": "a copy of another by symmetry", "top_eV": 0.25, "images_height_A": [-3.15, -3.16, -3.2, -3.72, -4.14], "images_eV": [-0.22, -0.15, -0.04, 0.25, 0.0], "images_cell_moment_muB": [5.0, 5.0, 5.0, 5.0, 5.0]}, {"minimum_eV": 0.0, "height_A": -4.14, "nearest_neighbours_A": {"Se": [2.68, 2.68, 2.68]}}]}, "structures": {"about": "Cartesian positions in Å, from r²SCAN+rVV10, of the guest and of 24 of the sheet's atoms about its way.", "cell": [[16.03, 0.0, 0.0], [-8.015, 13.882, 0.0], [0.0, 0.0, 19.0]], "empty": ["In 0.00 2.31 1.39", "In 0.00 2.31 -1.39", "Se 2.00 1.16 2.67", "Se 2.00 1.16 -2.67", "Se 0.00 4.63 2.67", "Se 0.00 4.63 -2.67", "In 2.00 -1.16 1.39", "In 2.00 -1.16 -1.39", "Se 4.01 -2.31 2.67", "Se 4.01 -2.31 -2.67", "In 4.01 2.31 1.39", "In 4.01 2.31 -1.39", "Se -4.01 -2.31 2.67", "Se -4.01 -2.31 -2.67", "In -4.01 2.31 1.39", "In -4.01 2.31 -1.39", "Se -2.00 1.16 2.67", "Se -2.00 1.16 -2.67", "In 0.00 -4.63 1.39", "In 0.00 -4.63 -1.39", "In -2.00 -1.16 1.39", "In -2.00 -1.16 -1.39", "Se 0.00 -2.31 2.67", "Se 0.00 -2.31 -2.67"], "landing_from_above": ["Mn 0.00 0.00 4.12", "In 0.00 2.37 1.34", "In 0.00 2.32 -1.45", "Se 1.96 1.13 2.70", "Se 2.01 1.16 -2.69", "Se 0.00 4.63 2.68", "Se 0.00 4.64 -2.67", "In 2.05 -1.18 1.34", "In 2.01 -1.16 -1.45", "Se 4.01 -2.31 2.68", "Se 4.02 -2.32 -2.67", "In 4.06 2.34 1.39", "In 4.02 2.32 -1.42", "Se -4.01 -2.31 2.68", "Se -4.02 -2.32 -2.67", "In -4.06 2.34 1.39", "In -4.02 2.32 -1.42", "Se -1.97 1.13 2.70", "Se -2.01 1.16 -2.69", "In 0.00 -4.68 1.39", "In 0.00 -4.64 -1.42", "In -2.05 -1.18 1.34", "In -2.01 -1.16 -1.45", "Se 0.00 -2.27 2.70", "Se 0.00 -2.32 -2.69"], "deepest_minimum": ["Mn 0.01 -2.25 0.36", "In 0.00 2.29 1.39", "In 0.00 2.29 -1.41", "Se 2.02 1.23 2.73", "Se 1.99 1.20 -2.75", "Se 0.00 4.63 2.63", "Se 0.00 4.62 -2.65", "In 2.19 -1.04 1.47", "In 2.36 -0.97 -1.31", "Se 4.07 -2.33 2.73", "Se 4.03 -2.37 -2.79", "In 4.00 2.32 1.35", "In 3.99 2.34 -1.44", "Se -4.06 -2.32 2.73", "Se -4.04 -2.37 -2.79", "In -3.99 2.32 1.35", "In -4.00 2.34 -1.44", "Se -2.02 1.23 2.73", "Se -2.00 1.20 -2.75", "In 0.00 -4.87 1.52", "In -0.01 -4.77 -1.26", "In -2.17 -1.04 1.46", "In -2.36 -0.97 -1.32", "Se 0.01 -2.44 2.69", "Se 0.00 -2.20 -2.12"], "top_of_the_path": ["Mn 0.18 0.49 1.40", "In -0.07 3.02 1.75", "In 0.05 1.82 -1.13", "Se 1.98 1.29 2.83", "Se 2.06 1.08 -2.79", "Se -0.02 5.16 3.12", "Se 0.03 4.32 -2.33", "In 2.15 -1.26 1.07", "In 2.13 -1.32 -1.72", "Se 3.97 -2.24 2.62", "Se 4.18 -2.46 -2.93", "In 3.93 2.34 1.40", "In 3.97 2.23 -1.39", "Se -4.04 -2.30 2.67", "Se -4.08 -2.41 -2.77", "In -3.98 2.32 1.39", "In -3.97 2.26 -1.39", "Se -2.04 1.07 2.70", "Se -2.02 1.13 -2.74", "In -0.01 -4.60 1.28", "In -0.01 -4.66 -1.50", "In -2.18 -1.20 1.22", "In -2.06 -1.21 -1.57", "Se -0.02 -2.21 2.45", "Se -0.04 -2.37 -2.82"]}, "notes_on_the_results": {"doubts": ["The top is a crossing of two electronic states, and not a smooth saddle. Other functionals would put that crossing elsewhere, so their single points there are probably too low.", "The finer k-mesh moved r²SCAN+rVV10's barrier from 0.48 to 0.18 eV, so it probably depends on the cell's size too. On that mesh the guest leaves a band partly filled, which at this coverage costs an energy that a lone atom wouldn't pay."]}, "run_times": ["relaxation with r²SCAN+rVV10 in our DFT code (4 atoms): 9 s on 8 vCPUs (AMD EPYC).", "starting structures, relaxed by the learned potential PET-MAD-S 1.6 (64 atoms): 29 s on 4 vCPUs (AMD EPYC).", "r²SCAN+rVV10 relaxations in our DFT code, with searches for lower electronic states, 22 runs (64 to 65 atoms): 48 to 808 s each on 16 vCPUs (AMD EPYC).", "a search for resting places and paths, by the learned potential PET-MAD-S 1.6 (65 atoms): 344 s on 8 vCPUs (AMD EPYC).", "r²SCAN+rVV10 climbing elastic band in our DFT code, with a search for lower electronic states at its top, 11 runs (65 atoms): 907 to 3,376 s each on 16 vCPUs (AMD EPYC).", "single points in our DFT code, with searches for lower electronic states, by r²SCAN+rVV10, rev-vdW-DF2, RPBE, 8 runs (1 to 65 atoms): 38 to 1,290 s each on 16 vCPUs (AMD EPYC, AMD EPYC 9755, Intel Xeon Platinum 8259CL).", "HSE06+rVV10 single point in our DFT code, started from r²SCAN+rVV10's, with searches for lower electronic states, 5 runs (1 to 65 atoms): 14 to 32 s each on one H200.", "single points in our DFT code, with searches for lower electronic states, by r²SCAN+rVV10 (64 atoms): 66 s on 16 vCPUs (AMD EPYC).", "r²SCAN+rVV10 relaxation of the solid metal in our DFT code (2 atoms): 13 s on 8 vCPUs (AMD EPYC)."]}